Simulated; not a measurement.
{"formula": "Rh2FeSn", "space_group": "I4/mmm", "property": "relaxed structure and ground state", "method": {"name": "vdW-DF-cx", "program": "VASP 6.6.1", "in_general": "The crystal is relaxed with density functional theory in VASP, a plane-wave PAW code, using vdW-DF-cx, a nonlocal van der Waals functional, with spin. DFT starts from a learned potential's guess (PET-MAD or PET-OMat) where that lies near the starting structure, and from the starting structure too where the guess goes far. A few collinear magnetic orders are tried wherever a moment survives, and the relaxation keeps the starting symmetry unless such an order lowers it. All this is at 0 K, for perfectly ordered crystals, without zero-point energy, spin–orbit coupling or a Hubbard U. VASP gives the energies, forces and stresses, and our own optimiser moves the atoms and the cell, with the stress corrected for the finite cutoff.", "caveats": ["This functional's exchange is a GGA's, which makes a magnetic insulator's gap far too narrow, or closes it. In our test rev-vdW-DF2 gave NiCl₂ 1.0 eV, where HSE06 gave 4.2."]}, "notes": ["This functional's exchange is a GGA's, which makes a magnetic insulator's gap far too narrow, or closes it. In our test rev-vdW-DF2 gave NiCl₂ 1.0 eV, where HSE06 gave 4.2."], "values": {"volume_Å3_per_atom": 14.7, "density_g_per_cm3": 10.74, "formation_energy_eV_per_atom": -0.282, "band_gap_eV": 0.0, "magnetic_order": "ferromagnetic", "net_spin_moment_μB_per_formula_unit": 3.84, "largest_atomic_spin_moment_μB": 3.1}, "structure": {"cell": {"a": 4.091, "c": 7.024}, "sites": [["Rh", "4d", 0, 0.5, 0.25], ["Fe", "2a", 0, 0, 0], ["Sn", "2b", 0, 0, 0.5]], "relaxed_in": "vdW-DF-cx", "starting_structure": "a calculated one from the Materials Project", "before_relaxation": {"space_group": "I4/mmm", "cell": {"a": 4.131, "c": 7.022}, "sites": [["Rh", "4d", 0, 0.5, 0.25], ["Fe", "2a", 0, 0, 0], ["Sn", "2b", 0, 0, 0.5]]}}, "notes_on_the_results": {"notes": ["Relaxed Rh₂FeSn: space group I4/mmm, 4 atoms in the primitive cell, 14.70 Å³ per atom, 10.74 g/cm³", "Neighbours: Rh has 4 Fe at 2.70 Å, 4 Sn at 2.70 Å and 4 Rh at 2.89 Å [cuboctahedron]. Fe has 8 Rh at 2.70 Å and 4 Sn at 2.89 Å [cuboctahedron]. Sn has 8 Rh at 2.70 Å and 4 Fe at 2.89 Å [cuboctahedron].", "Formation energy: −0.282 eV per atom, from fcc Rh (space group Fm-3m), ferromagnetic bcc Fe (space group Im-3m) and white Sn (space group I4_1/amd; vdW-DF-cx puts this form 56 meV per atom lower than grey Sn).", "Magnetism: ferromagnetic, with a net moment of 3.84 μB per formula unit (μ₀M = 0.761 T). The moments within atomic spheres, whose radii are about 0.4 of each atom's shortest bond and so grow with it, are Rh 0.37, Fe 3.10 μB.", "This is the lowest state found from ten collinear starts. On the structure relaxed from parallel spins, rougher runs with fewer k-points give the states these energies in meV per Fe, by the share of Fe–Fe pairs that are opposed: parallel, 0; half at 4.09 Å, 1/4 at 4.54 Å and none at 7.00 Å, +53; none at 4.09 Å, half at 4.54 Å and all at 7.00 Å, +56; all at 4.09 Å, half at 4.54 Å and all at 7.00 Å, +61. With each relaxed and with the full k-points, the best other state of short period (all at 4.09 Å, half at 4.54 Å and none at 7.00 Å) lies 86 meV per Fe higher. An order that turns over less often, as with two layers up and two down, or unevenly, as with one spin in four, lies closer to parallel spins, at +53 meV per Fe in the rougher runs, but isn't counted as the best other state. At least one more order whose period is longer than the shortest in its direction lies closer too, and isn't counted either. The list leaves out further states, from +73 up.", "Band gap (vdW-DF-cx): none, so it is a metal. The density of states at the Fermi level, averaged over about 0.1 eV, is 0.71 per eV per atom. Its spin polarisation is 56%, in favour of the minority spin."]}, "run_times": {"this_calculation": ["VASP, vdW-DF-cx single point, 11 runs: from 29 s (4 atoms, 432 k-points, light settings) to 19 min (8 atoms, 392 k-points, spin-polarised) on 16 vCPUs, summing to 56 min.", "VASP, vdW-DF-cx single point, 4 runs (16 atoms, spin-polarised, light settings): from 4.3 min (108 k-points) to 8.5 min (128 k-points) on 32 vCPUs, summing to 27 min.", "The learned potential PET-OMat, finite-difference Hessian to precondition DFT's relaxation, 3 runs: from 9 s (8 atoms) to 11 s (4 atoms) on 4 vCPUs (AMD EPYC), summing to 30 s.", "VASP, vdW-DF-cx relaxation, 4 runs (spin-polarised, 3 steps): from 3.1 min (4 atoms, 7×7×7 k-mesh) to 31 min (8 atoms, 192 k-points) on 16 vCPUs (AMD EPYC), summing to 51 min.", "VASP, vdW-DF-cx single point with band energies (4 atoms, 2,025 k-points, bands at 199 k-points, spin-polarised): 3.6 min on 16 vCPUs (AMD EPYC).", "Together these used 44 vCPU-hours."]}}